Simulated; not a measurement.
{"title": "Selective deposition: a molecule's loss from a full layer of EtOH [ethanol] on a disordered RuO₂ layer on Ru(0001), with 3.8 OH per nm² (a model of ruthenium's native oxide), by H₂ [hydrogen]", "notation": "A star marks what is bound to the surface. Where an atom or a bond is called the face's, it may be the layer's.", "scope": "Only a few sorts of loss were searched, and “the by-product” is whatever leaves the layer. The co-reactant has to react within the layer. Any that splits elsewhere on the metal and diffuses in is left out. No other isomer of what leaves was searched.", "series": [{"series": "Selective deposition: a molecule's loss from a layer of EtOH [ethanol] on each surface, by H₂ [hydrogen]", "what_changes": "the surface"}, {"series": "Selective deposition: a molecule's loss from a layer of each inhibitor on a disordered RuO₂ layer on Ru(0001), with 3.8 OH per nm² (a model of ruthenium's native oxide), by H₂ [hydrogen]", "what_changes": "the inhibitor"}, {"series": "Selective deposition: a molecule's loss from a layer of EtOH [ethanol] on a disordered RuO₂ layer on Ru(0001), with 3.8 OH per nm² (a model of ruthenium's native oxide), by each co-reactant", "what_changes": "the co-reactant"}], "method": {"slab": "The slab has 3 atomic layers of the metal, of which the lowest is held at the bulk's places, under 16 formula units of RuO₂ that a learned potential cooled from 1400 K. r²SCAN+rVV10 chose the places of three split water molecules, and then relaxed shaken forms and the potential's annealed ones, until 60 further shakes gained under 0.02 eV. It carries a layer of C₂H₅O from EtOH, held by O–Ru bonds, in place of some of the face's OH (EtOH + OH* → C₂H₅O* + H₂O), with 6 in the cell, or 3.8 per nm². Learned potentials proposed that packing, and it's full by our own criterion. For each sort of loss up to three molecules were tried, from the half that the potential finds better held (or the nearest pairs, for a disulfide), and the easiest is given. A weaker one may go sooner, and the last ones later. For this record DFT relaxed all but the 25 held atoms of the slab's 168 (Ru₉₁C₁₂H₃₀O₃₅), in a periodic cell of 13.49 by 13.49 Å at 120° (1.57 nm²) that is 27.5 Å high.", "dft": "Plane-wave PAW DFT, with a cutoff of 540 eV (around which the plane waves fade out), the single k-point (0.25, 0.25), Gaussian smearing of 0.2 eV and a dipole correction. Each gas is one molecule in a box, at the same cutoff. Structures were converged on r²SCAN+rVV10's own forces, to 0.03 eV/Å unless a doubt says otherwise, by our optimiser, in which a learned potential only chooses the next point. Each energy is then a single point with a search for lower electronic states, magnetic ones included. The values in optB88-vdW, rev-vdW-DF2 and RPBE are such single points on r²SCAN+rVV10's structures, and not those methods' own minima or saddles. RPBE has no dispersion term, so can put a state that dispersion binds, as it does a large adsorbed molecule, far too high.", "search_for_poses": "The bound state is the lowest unreacted one that the searches for reactions met, so only places near the reacting sites were tried.", "search_for_reactions": "The sorts of reaction were chosen by rule, from the molecule's groups and the face's sites. Each was searched with the potential PET-MAD (PET-MAD-S 1.6, learned from r²SCAN without spin), with D3(BJ) added, from many docked starts at a few sites of each kind, by climbing from half-made bonds and by driving them. DFT followed the likeliest paths of the likeliest sorts, going by their tops and by how firmly their products are held. A product is its own path's, and a lower one may lie at another site. A saddle has a negative curvature in DFT, and was followed down on both sides. No barrier was searched for between the gas, the bound state and a path's own start. A lower path, or another reaction altogether, may exist.", "states": "All of these are r²SCAN+rVV10's, unless a key names another method. An atom's number is its place in the cell, and a bonded neighbour is any atom within about 1.3 times the sum of the covalent radii, which at a saddle can be a mere contact. Energies count from the surface before the step, with any arriving gas far away. An imaginary wavenumber is from DFT's curvature along a direction that the optimiser's model gave, so its size is a lower limit. Atoms' moments are Hirshfeld's. Where a molecule has no bound empty level, its LUMO is a state of its box. The dipole is the whole cell's, and is positive where its positive end is on top. Positions are those of the molecule and the atoms that hold it, with the vacuum along +z."}, "known_errors": ["This method's transition states missed our check against measurements: r²SCAN+rVV10 put 18 of 19, mostly of small molecules on silicon and metals, lower against the gas than experiments do, and was off by 0.38 eV on average (76% of their mean size, or 3.7 decades in a rate at 250 °C), and rev-vdW-DF2 by 0.30 eV (59%). A second check judged r²SCAN+rVV10's mean errors by pass marks that we fixed beforehand. Its measurements are mostly of small molecules, and its desorptions mostly of weakly bound ones, near 200 K. The 55 free-energy barriers to desorption from metals were 22% off, mostly too high, which passes, but is no better than guessing one value for all (rev-vdW-DF2 was 30% off, mostly too low, and misses). Without Au and Ag r²SCAN+rVV10's error is 32%, which would miss. The 31 on bare oxides and graphite were 18% off, which passes (rev-vdW-DF2 was 29% off, and misses). The 20 prefactors of desorption were 1.5 decades off, mostly too high, which only just passes, but is no better than guessing one value for all. The 16 free-energy barriers to a first reaction on metals were 26% off, mostly too low, which misses (rev-vdW-DF2 was 26% off, mostly too low, and misses). The 14 free-energy barriers to a layer's decomposition on metals were 51% off, mostly too high, which misses, and is no better than guessing one value for all (rev-vdW-DF2 was 50% off, and misses). The worst was four times too high, in a perfect layer that left its fragments no free site, and 3 more layers gave no value. The 10 chances that a precursor reacts at a collision were 4.2 decades off, too high in 8, which misses, and is no better than guessing one value for all (rev-vdW-DF2 was 4.0 decades off, too high in 8, and misses). About half of those references are our estimates from the dose that saturates a face, whereas the calculation is for its best site. The 12 chances that H₂ or CH₄ reacts at a collision with a metal were 1.6 decades off, too high in 12, which passes (rev-vdW-DF2 was 1.0 decades off, too high in 10, and passes). The 43 full layers' densities were 27% off, which misses. On metals the outcome was right for 42 of 43 molecules that react on heating, and 18 of 27 that leave whole, which misses. Another 5 of its slowest cases hadn't ended. No rate was checked for a precursor of Mo, Ru or Hf, on a native oxide, or for any precursor on a layer.", "Outside the rates, energies are electronic ones, extrapolated to no smearing, with no zero-point, thermal or entropy terms and no spin–orbit coupling. They hold for this slab and coverage, and the slab's size wasn't varied for this case.", "The layer is one small, perfect patch, and its neighbours' rearranging adds noise to every energy. A molecule beside a gap, a step or an earlier loss may go much sooner. One that has made further bonds to the face or to its neighbours, which this layer leaves out, may go much later.", "These are calculated steps on ideal slabs, and no forecast of whether or where a film grows, even where the methods agree. A rule that we built on such steps called 22 of 50 published cases of selective deposition rightly (44%), where always saying “no selectivity” gets 25."], "binding": {"value": {"quantity": "adsorption energy, which is negative where it binds. With its sign turned it's the barrier to desorption, if none lies in the way of adsorption", "eV": {"r²SCAN+rVV10": -0.09, "optB88-vdW": -0.14, "rev-vdW-DF2": -0.1, "RPBE": 0.03}, "agreement": "The slab's 3 methods with dispersion agree on the sign, and span 0.05 eV, about a value near zero."}, "held_by": "no bond or hydrogen bond, going by distances", "shortest_distances_Å": {"its H to the face's O": 2.72}, "states": {"the surface alone": {"bonded_neighbours_Å": {"O80": "Ru113 1.97, Ru110 2.00, Ru95 2.01", "O97": "Ru95 1.91, Ru84 1.95, Ru81 2.01"}, "bader_charges_e": {"O80": -0.88, "O97": -0.87}, "moments_muB": {"cell": 0.48, "O80": -0.01, "O97": -0.01}, "work_function_eV": 4.56, "cell's_moment_by_method_muB": {"r²SCAN+rVV10": 0.5, "rev-vdW-DF2": 0.0, "optB88-vdW": 0.0, "RPBE": 0.0}, "dipole_e_Å": 0.61}, "the free molecule": {"bonded_neighbours_Å": {"H169": "H170 0.74", "H170": "H169 0.74"}, "bader_charges_e": {"H169": 0.0, "H170": 0.0}, "homo_lumo_gap_eV": {"r²SCAN+rVV10": 10.91}}, "the bound molecule": {"bonded_neighbours_Å": {"O80": "Ru113 1.97, Ru110 2.00, Ru95 2.01", "O97": "Ru95 1.91, Ru84 1.95, Ru81 2.02", "H169": "H170 0.74", "H170": "H169 0.74"}, "bader_charges_e": {"O80": -0.89, "O97": -0.88, "H169": -0.03, "H170": 0.03, "sum over the atoms from the gas": 0.0}, "moments_muB": {"cell": 0.51, "O80": -0.01, "O97": 0.0, "H169": 0.0, "H170": 0.0}, "work_function_eV": 4.58, "dipole_e_Å": 0.6}}, "vibrations": {"method": "r²SCAN+rVV10, harmonic, with imaginary wavenumbers written as negative", "moving_atoms": "H2", "zero_point_energy_less_the_reactants_eV": 0.04, "wavenumbers_per_cm": [4373, 227, 211, 170, 96, 77]}, "positions_Å": "O80 12.82 5.71 13.78; Ru81 12.64 10.27 12.84; Ru84 10.42 7.97 12.66; Ru95 13.11 7.37 12.68; O97 11.99 8.55 13.67; Ru110 14.18 4.40 13.11; Ru113 11.20 5.46 12.70; H169 12.10 7.11 16.78; H170 12.11 7.04 16.04"}, "notes_on_the_binding": ["In optB88-vdW the atoms' moments differ much from r²SCAN+rVV10's in the surface alone and the bound molecule.", "In rev-vdW-DF2 the atoms' moments differ much from r²SCAN+rVV10's in the surface alone and the bound molecule.", "In RPBE the atoms' moments differ much from r²SCAN+rVV10's in the surface alone and the bound molecule."], "reactions": [{"sort": "the group's replacement by the co-reactant", "equation": "C₂H₅O* + H₂ → EtOH + H*", "reacting_bonds": {"where_the_path's_search_began": "at a Ru atom bonded to six O, for the third molecule that was tried", "bonds_to_form": ["H170–O147"], "bonds_to_break": ["H169–H170"], "pairs_that_the_search_drew_together": ["H169–Ru116"], "bonds_free_to_break_or_stay": ["O147–Ru89", "O147–Ru116"]}, "outcome": "One saddle was found on the path.", "doubts": ["Some of these results are doubtful; see the notes after them."], "values": [{"quantity": "barrier, from the bound molecule to the highest saddle", "eV": {"r²SCAN+rVV10": 0.63, "optB88-vdW": 0.62, "rev-vdW-DF2": 0.66, "RPBE": 0.35}, "agreement": "The slab's 3 methods with dispersion span 0.04 eV, or 6% of r²SCAN+rVV10's value."}, {"quantity": "energy of the highest saddle, from the reactants apart", "eV": {"r²SCAN+rVV10": 0.54, "optB88-vdW": 0.48, "rev-vdW-DF2": 0.56, "RPBE": 0.38}, "agreement": "The slab's 3 methods with dispersion agree on the sign, and span 0.08 eV, or 15% of r²SCAN+rVV10's value. RPBE, without dispersion, has the same sign as r²SCAN+rVV10."}, {"quantity": "reaction energy with all the products on the surface, from the reactants apart", "eV": {"r²SCAN+rVV10": -0.75, "optB88-vdW": -0.7, "rev-vdW-DF2": -0.68, "RPBE": -0.83}, "agreement": "The slab's 3 methods with dispersion agree on the sign, and span 0.07 eV, or 9% of r²SCAN+rVV10's value. RPBE, without dispersion, has the same sign as r²SCAN+rVV10."}, {"quantity": "reaction energy with the by-product in the gas, from the reactants apart", "eV": {"r²SCAN+rVV10": 0.3, "optB88-vdW": 0.36, "rev-vdW-DF2": 0.26, "RPBE": -0.93}, "agreement": "The slab's 3 methods with dispersion agree on the sign, and span 0.10 eV, or 33% of r²SCAN+rVV10's value. RPBE, without dispersion, has the opposite sign to r²SCAN+rVV10."}, {"quantity": "desorption energy of the by-product, which includes the surface's relaxation afterwards, with no barrier searched for", "eV": {"r²SCAN+rVV10": 1.05, "optB88-vdW": 1.06, "rev-vdW-DF2": 0.94, "RPBE": -0.09}, "agreement": "The slab's 3 methods with dispersion agree on the sign, and span 0.12 eV, or 11% of r²SCAN+rVV10's value. RPBE, without dispersion, has the opposite sign to r²SCAN+rVV10."}], "notes": ["In optB88-vdW the atoms' moments differ much from r²SCAN+rVV10's in the surface before the step, the saddle, the path's end, the adsorbed complex and the surface after the step.", "In rev-vdW-DF2 the atoms' moments differ much from r²SCAN+rVV10's in the surface before the step, the saddle, the path's end, the adsorbed complex and the surface after the step.", "In RPBE the atoms' moments differ much from r²SCAN+rVV10's in the surface before the step, the saddle, the path's end, the adsorbed complex and the surface after the step."], "states": [{"state": "the path's start", "is": "a minimum", "energy_eV": -0.05, "lengths_Å": {"H170–O147": 3.12, "H169–H170": 0.74, "H169–Ru116": 4.35, "O147–Ru89": 2.17, "O147–Ru116": 2.07}}, {"state": "the saddle", "is": "a saddle", "energy_eV": 0.54, "lengths_Å": {"H170–O147": 2.58, "H169–H170": 0.75, "H169–Ru116": 2.91, "O147–Ru89": 1.95, "O147–Ru116": 3.03}, "angles_deg": {"H169–H170–O147": 146, "Ru89–O147–H170": 130, "Ru116–O147–H170": 61}, "imaginary_wavenumber_per_cm": 41, "bonded_neighbours_Å": {"Ru89": "O106 1.85, O109 1.90, O147 1.95, O111 1.99, O139 2.03, O115 2.05", "Ru116": "O108 1.87, O109 1.88, O77 1.93, O111 1.99, O123 2.02", "O147": "C146 1.42, Ru89 1.95", "H169": "H170 0.75", "H170": "H169 0.75"}, "bader_charges_e": {"Ru89": 2.02, "Ru116": 1.81, "O147": -1.01, "H169": 0.0, "H170": 0.0}, "moments_muB": {"cell": -1.59, "Ru89": -1.36, "Ru116": 0.88, "O147": -0.12, "H169": 0.0, "H170": 0.0}, "work_function_eV": 4.58, "dipole_e_Å": 0.6}, {"state": "the path's end", "is": "a minimum", "energy_eV": -0.75, "lengths_Å": {"H170–O147": 0.98, "H169–H170": 1.56, "H169–Ru116": 1.6, "O147–Ru89": 2.18, "O147–Ru116": 3.29}, "bonded_neighbours_Å": {"Ru89": "O106 1.81, O109 1.89, O115 1.97, O139 2.01, O111 2.08, O147 2.18", "Ru116": "H169 1.60, O108 1.85, O109 1.88, O123 2.01, O111 2.01, O77 2.18", "O147": "H170 0.98, C146 1.46, Ru89 2.18", "H169": "Ru116 1.60", "H170": "O147 0.98"}, "bader_charges_e": {"Ru89": 1.9, "Ru116": 1.69, "O147": -1.1, "H169": -0.22, "H170": 0.58}, "moments_muB": {"cell": 1.39, "Ru89": -0.72, "Ru116": 0.87, "O147": 0.0, "H169": -0.01, "H170": 0.0}, "work_function_eV": 4.32, "dipole_e_Å": 0.81}, {"state": "the surface after the step", "is": "a minimum", "lengths_Å": {"H169–Ru116": 1.58}, "bonded_neighbours_Å": {"Ru89": "O106 1.79, O109 1.82, O115 1.90, O139 2.04, O111 2.06", "Ru116": "H169 1.58, O108 1.85, O111 1.95, O109 1.98, O123 2.00, O77 2.23", "H169": "Ru116 1.58"}, "bader_charges_e": {"Ru89": 1.87, "Ru116": 1.68, "H169": -0.12}, "moments_muB": {"cell": 1.27, "Ru89": -0.42, "Ru116": 1.19, "H169": -0.01}, "work_function_eV": 4.7, "cell's_moment_by_method_muB": {"r²SCAN+rVV10": 1.3, "rev-vdW-DF2": 0.4, "optB88-vdW": 0.7, "RPBE": 1.0}, "dipole_e_Å": 0.49}, {"state": "the leaving gas", "is": "a molecule of C₂H₆O", "lengths_Å": {"H170–O147": 0.96}, "bonded_neighbours_Å": {"O147": "H170 0.96, C146 1.43", "H170": "O147 0.96"}, "bader_charges_e": {"O147": -1.11, "H170": 0.56}, "homo_lumo_gap_eV": {"r²SCAN+rVV10": 6.35}}], "positions_Å": {"the saddle": "O77 12.11 1.24 12.12; Ru89 8.95 2.76 14.03; O106 8.09 4.38 14.30; O108 13.39 2.97 14.01; O109 10.08 1.25 13.79; O111 10.68 3.58 13.48; O115 8.05 2.71 12.18; Ru116 11.81 1.99 13.86; O123 12.78 0.30 14.39; O139 7.23 1.72 14.34; C145 8.60 4.39 17.34; C146 9.82 4.00 16.53; O147 9.65 2.77 15.84; H148 8.30 3.57 18.01; H149 7.76 4.64 16.69; H150 8.83 5.26 17.96; H151 10.09 4.80 15.83; H152 10.67 3.86 17.21; H169 12.73 2.20 16.62; H170 11.99 2.16 16.74", "the surface after the step": "O77 11.87 1.14 12.11; Ru89 8.87 2.81 13.84; O106 8.18 4.30 14.55; O108 13.49 2.96 13.89; O109 10.01 1.59 14.57; O111 10.74 3.63 13.53; O115 8.02 2.62 12.16; Ru116 11.85 2.13 14.11; O123 12.71 0.36 14.45; O139 7.21 1.72 14.27; H169 11.88 2.59 15.62"}, "notes_on_the_results": {"doubts": ["Its top has no imaginary vibration among the atoms that were moved, so it's very flat, or needs more of the face to move.", "At the saddle none of the step's own bonds is clearly forming or breaking: each is either well beyond a bond's length or little changed by the unstable mode, in which H169 moves most. So it's either a very loose saddle or that of another motion on the way, such as a group's turning. Values that rest on it are this path's, and a better path may lie lower.", "The single point of the path's end has a force of 0.11 eV/Å, where the run that made its structure had 0.02."]}}], "rates": {"about": "Rates are by transition-state theory, from each named method's energies on r²SCAN+rVV10's structures, with a value for each temperature. The spread is the range of the methods' logarithms. rev-vdW-DF2 and optB88-vdW are close kin, so their agreement shows little. Gases are ideal, with their translation, rigid rotation, symmetry number and spin. Calculated vibrations are r²SCAN+rVV10's harmonic ones, of the whole molecule and of the surface's light atoms that it engages. A small imaginary one counts as real, and any under 50 cm⁻¹ is raised to that. Estimated vibrations come from a rule of ours, which turns a gas's rigid motions into soft vibrations and is fitted to calculated ones, so their prefactors are only typical ones. On 919 calculated states, most of them outside that fit, it misses the free energy's thermal part by 12% on average (about 13-fold in a rate at 280 °C), and by far more with bulky ligands, so it's shifted to match a like calculated state where there is one. Every site is taken to cover 0.2 nm², to match the calculated one, to ignore its neighbours and to trap each molecule that strikes it while it's empty. Desorption follows from that by detailed balance. “At once” marks a constant over kT/h, about 10¹³ s⁻¹, where this theory fails and no spread is given. A reaction's rate is how fast an unreacted site is converted for good, if that were its only reaction. A layer's group that leaves as a molecule counts as lost only once it's in the gas. The rate includes the wait for a molecule, so it can't exceed the collisions, and methods that all reach that limit may still differ on the barrier. Tunnelling, other conformers and a weakly bound molecule's free gliding are left out, so the spread isn't the whole error. These are single steps on an ideal face, and not rates of growth. An estimate of a top's vibrations is raised by 0.07 eV at 500 K, which is the median excess of the calculated ones in like losses.", "celsius": [150, 250, 350, 450], "gas_pressure_Pa": 10, "log10_collisions_with_a_site_per_second": [5.3, 5.2, 5.2, 5.1], "the_whole_molecule": {"vibrations": "calculated", "entropy_of_adsorption_J_per_mol_K_at_250_C_and_1_bar": -66, "desorption": {"log10_prefactor_per_second_at_250_C": 12.4, "arrhenius_activation_energy_eV_at_250_C": {"r²SCAN+rVV10": 0.0, "rev-vdW-DF2": 0.01, "optB88-vdW": 0.05}, "log10_rate_constant_per_second": {"r²SCAN+rVV10": [12.4, 12.4, 12.4, 12.4], "rev-vdW-DF2": [12.3, 12.3, 12.3, 12.3], "optB88-vdW": [11.9, 12.0, 12.1, 12.1], "spread": [0.5, 0.4, 0.3, 0.3]}}, "log10_share_of_sites_taken_if_it_did_not_react": {"r²SCAN+rVV10": [-7.1, -7.2, -7.2, -7.2], "rev-vdW-DF2": [-7.0, -7.1, -7.2, -7.2], "optB88-vdW": [-6.6, -6.8, -6.9, -7.0], "spread": [0.5, 0.4, 0.3, 0.2]}}, "reactions": [{"equation": "C₂H₅O* + H₂ → EtOH + H*", "vibrations": "calculated and estimated", "over_its_transition_state_from_the_bound_molecule": {"log10_prefactor_per_second_at_250_C": 10.7, "arrhenius_activation_energy_eV_at_250_C": {"r²SCAN+rVV10": 0.71, "rev-vdW-DF2": 0.74, "optB88-vdW": 0.7}, "log10_rate_constant_per_second": {"r²SCAN+rVV10": [2.3, 3.9, 5.0, 5.8], "rev-vdW-DF2": [1.9, 3.6, 4.7, 5.6], "optB88-vdW": [2.4, 4.0, 5.0, 5.8], "spread": [0.5, 0.4, 0.3, 0.2]}}, "log10_reverse_rate_constant_per_second": {"r²SCAN+rVV10": [-1.2, 1.7, 3.6, 5.1], "rev-vdW-DF2": [-0.6, 2.1, 4.0, 5.4], "optB88-vdW": [0.0, 2.6, 4.4, 5.8], "spread": [1.2, 0.9, 0.8, 0.7]}, "desorption_of_its_by_product": {"log10_prefactor_per_second_at_250_C": 17.7, "arrhenius_activation_energy_eV_at_250_C": {"r²SCAN+rVV10": 0.94, "rev-vdW-DF2": 0.83, "optB88-vdW": 0.95}, "log10_rate_constant_per_second": {"r²SCAN+rVV10": [6.5, 8.6, 10.1, 11.1], "rev-vdW-DF2": [7.8, 9.7, 11.0, 11.9], "optB88-vdW": [6.4, 8.5, 10.0, 11.0], "spread": [1.4, 1.2, 1.0, 0.9]}}, "log10_chance_that_a_colliding_molecule_reacts_before_it_leaves": {"r²SCAN+rVV10": [-10.1, -8.5, -7.4, -6.6], "rev-vdW-DF2": [-10.4, -8.7, -7.6, -6.7], "optB88-vdW": [-9.5, -8.0, -7.0, -6.2], "spread": [0.9, 0.7, 0.6, 0.5]}, "log10_rate_per_site_per_second": {"r²SCAN+rVV10": [-4.9, -3.3, -2.3, -1.5], "rev-vdW-DF2": [-5.1, -3.5, -2.4, -1.6], "optB88-vdW": [-4.3, -2.8, -1.8, -1.1], "spread": [0.8, 0.7, 0.6, 0.5]}}]}, "notes_on_the_results": {"doubts": ["This is one patch of 1.6 nm², whose sites differ from each other and from other patches', and it has many forms of much the same energy. Its thickness and oxygen content were set, and not calculated. In r²SCAN+rVV10 some of its Ru have weak moments, which weren't checked against a measurement."]}, "run_times": ["r²SCAN+rVV10 relaxation, with the learned potential PET-MAD choosing the steps, 6 runs (161 to 170 atoms): 1,883 to 3,078 s each on 16 vCPUs (AMD EPYC, Intel Xeon).", "r²SCAN+rVV10 single point, with a search for lower electronic states, 9 runs (161 to 170 atoms): 745 to 2,546 s each on 16 vCPUs (AMD EPYC, Intel Xeon).", "r²SCAN+rVV10 relaxation of a molecule in the DFT code, with the learned potential PET-MAD choosing the steps, 2 runs (2 to 9 atoms): 13 to 34 s each on 8 vCPUs (AMD EPYC, Intel Xeon).", "r²SCAN+rVV10 single point of a molecule in the DFT code, with a search for lower electronic states, 2 runs (2 to 9 atoms): 18 to 34 s each on 8 vCPUs (AMD EPYC, Intel Xeon).", "search for the step's paths with the learned potential PET-MAD and D3(BJ) (170 atoms): 6,531 s on 32 vCPUs (AMD EPYC 9755).", "r²SCAN+rVV10 search for saddles and their ends in the DFT code, with the learned potential PET-MAD choosing the steps (170 atoms): 10,207 s on 16 vCPUs (Intel Xeon).", "anneals by molecular dynamics, and relaxations with a learned potential, and not DFT (161 atoms): 31 s on one shared H100.", "rev-vdW-DF2 single point of a molecule in the DFT code, with a search for lower electronic states, 2 runs (2 to 9 atoms): 10 to 16 s each on 8 vCPUs (AMD EPYC).", "optB88-vdW single point of a molecule in the DFT code, with a search for lower electronic states, 2 runs (2 to 9 atoms): 10 to 17 s each on 8 vCPUs (AMD EPYC).", "RPBE single point of a molecule in the DFT code, with a search for lower electronic states, 2 runs (2 to 9 atoms): 6 to 9 s each on 8 vCPUs (AMD EPYC).", "rev-vdW-DF2 single point, with a search for lower electronic states (168 atoms): 547 s on 16 vCPUs (Intel Xeon).", "optB88-vdW single point, with a search for lower electronic states (168 atoms): 599 s on 16 vCPUs (Intel Xeon).", "RPBE single point, with a search for lower electronic states (168 atoms): 549 s on 16 vCPUs (AMD EPYC).", "rev-vdW-DF2 single points on 4 structures in the DFT code, with a search for lower electronic states (170 atoms): 2,962 s on 16 vCPUs (Intel Xeon).", "optB88-vdW single points on 4 structures in the DFT code, with a search for lower electronic states (170 atoms): 3,248 s on 16 vCPUs (Intel Xeon).", "RPBE single points on 4 structures in the DFT code, with a search for lower electronic states (170 atoms): 2,409 s on 16 vCPUs (Intel Xeon).", "r²SCAN+rVV10 force constants by finite differences in the DFT code, 5 runs (161 to 170 atoms): 1,313 to 6,402 s each on 16 vCPUs (AMD EPYC, Intel Xeon).", "r²SCAN+rVV10 force constants by finite differences in the DFT code, 2 runs (2 to 9 atoms): 25 to 368 s each on 8 vCPUs (AMD EPYC, Intel Xeon)."]}